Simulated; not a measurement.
{"step": "O–H → H on another O, sought towards the channel's middle, in a cell of charge +1", "site": "one of the stack's own O atoms", "place": "2.0 Å into the amorphous HfO₂ from interface 1, amorphous In₂O₃ under amorphous HfO₂", "stack": "amorphous HfO₂ on amorphous In₂O₃", "series": ["a proton's hop in amorphous HfO₂, towards the channel's middle, in a stack of amorphous HfO₂ on amorphous In₂O₃, by its depth at interface 1, amorphous In₂O₃ under amorphous HfO₂"], "model": "The clean cell has 250 atoms and is 11.0 × 11.0 Å in the plane. It repeats 14 Å of amorphous In₂O₃ and 12 Å of amorphous HfO₂, with no vacuum. The periodic stack has 14 Å of amorphous In₂O₃ and 12 Å of amorphous HfO₂, with two abrupt interfaces and no hydrogen. Both glasses were melted and quenched together, with walls to keep their cations from mixing, on the learned potential NEP89, and then annealed on the learned potential PET-MAD, while a restraint kept the layers from polarising along the normal. This one was chosen from 8 that r²SCAN relaxed, by their energies, gaps, built-in fields and odd coordinations. r²SCAN aged it by keeping whichever of 420 local disturbances lowered it without ordering the glass further, and relaxed its atoms and its period at a fixed area. It is one model of many possible local structures.", "method": "Plane-wave PAW DFT in our DFT code, with waves that fade out about a cutoff of 510 eV and end at 561, the one k-point (¼, ¼, ¼) and 0.01 eV of Gaussian smearing. A model of springs sketched routes for this step, with its possible partners and the sides from which they meet. A learned potential followed those, and proposed 2 routes. The meta-GGA r²SCAN took a single point at each one's top, and relaxed the ends of each, with all atoms free in a fixed lattice. It ran a climbing-image nudged elastic band of five inner images on 2 of them, and the one with about the lowest top is given, with a preference for the named bonds and for low ends. The screened hybrid HSE06 then relaxed that route's ends and band again. The values in the double range-separated hybrid HISS are single points on HSE06's structures. A charge's periodic images are removed by this study's own solution of Komsa and Pasquarello's model for layered dielectrics. A band edge is the bulk's in the same functional, lined up by the potential in its layer. Every functional's start, top and end were solved with a search for lower electronic states. This is one step at one site of one model, and another mechanism can be lower. The energies have no vibrations, tunnelling or temperature.", "known_errors": "Against 10 measured activation energies of H₂'s reaction with dangling bonds and of the H's loss, with zero-point terms, HSE06 was 0.35 eV off on average (16% of their size). That missed our marks, but beat predicting no change between like cases. The others' mean misses were: HISS 0.36 eV (17%), r²SCAN 0.39 eV (18%). At the Si and Ge of a channel, its barriers counted from H₂ in the gas were on average 0.33 eV too low (21%), and its energies to free an H atom 0.48 eV too high (18%). Some of the measured barriers count from H₂ dissolved in the oxide, which could move that first error by 0.1 eV (6%) either way. Those are all in Si, SiGe, SiC or SiO₂, and no other material's, passivant's or step's energy was checked. In 162 cases drawn at random, a wider search from another seed found a top over 0.1 eV lower in r²SCAN for 11, by up to 1.05 eV (65% of its barrier). In 124 cases, VASP's r²SCAN barrier on the same structures differed by 0.01 eV on average (0.9%).", "notes": ["In HSE06 the program warned that an end may lie above its minimum, which would make the barrier from it too low.", "The two paths differ in whether Hf139–O250 and In38–O126 change, so some of the functionals' spread may come from that."], "conventions": "The reaction energy is the end's less the start's. Each is this route's own local minimum, with the reactants or the products side by side, and their lowest form can lie well under it. Atoms keep their numbers in the clean stack, but for added ones and the site's own H, which follow those, and z runs across the layers. Each near atom is given in one periodic image, so a bond may cross the cell's edge. An IAO charge is an atom's charge in our DFT code's intrinsic atomic orbitals. This thin cell's gap is wider than the bulk's, so it can hold a carrier on atoms that it would leave in a thick layer.", "bonds_in_HSE06": {"broken": ["Hf139–O250", "Hf149–O219", "O224–H251"], "formed": ["In38–O126", "Hf149–O224", "O237–H251"]}, "barrier_eV": {"HSE06": 0.31, "HISS": 0.38, "r²SCAN": 0.35}, "reverse_barrier_eV": {"HSE06": 1.46, "HISS": 1.56, "r²SCAN": 1.52}, "reaction_energy_eV": {"HSE06": -1.15, "HISS": -1.18, "r²SCAN": -1.17}, "agreement_of_the_functionals": {"spread_of_the_barrier": "0.07 eV, or 23% of HSE06's barrier", "all_give_the_reaction_energy_one_sign": true}, "paths": {"HSE06": {"distance_along_it_angstrom": [0.0, 1.58, 2.88, 3.89, 5.1, 6.18, 7.17], "uncorrected_energy_eV": [0.0, -0.01, 0.29, 0.3, -0.8, -1.07, -1.16], "lengths_angstrom": {"In38–O126": [2.8, 2.45, 2.6, 3.11, 2.83, 2.46, 2.49], "Hf139–O250": [2.44, 2.5, 2.21, 2.22, 2.35, 2.55, 2.89], "Hf149–O219": [2.58, 3.06, 3.17, 3.12, 3.16, 3.19, 3.17], "Hf149–O224": [3.4, 3.57, 3.54, 3.52, 3.06, 2.7, 2.55], "O224–H251": [0.97, 0.97, 1.0, 1.16, 2.44, 2.86, 2.96], "O237–H251": [2.11, 2.04, 1.63, 1.32, 0.96, 0.96, 0.97]}}, "r²SCAN": {"distance_along_it_angstrom": [0.0, 0.74, 1.61, 2.37, 3.28, 4.08, 4.83], "uncorrected_energy_eV": [0.0, 0.04, 0.02, 0.35, -0.71, -1.12, -1.18], "lengths_angstrom": {"Hf149–O219": [2.62, 2.84, 3.11, 3.11, 3.11, 3.17, 3.18], "Hf149–O224": [3.38, 3.41, 3.57, 3.51, 3.15, 2.67, 2.53], "O224–H251": [0.98, 0.98, 0.98, 1.19, 2.24, 2.87, 2.95], "O237–H251": [2.13, 2.09, 1.96, 1.24, 0.97, 0.97, 0.97]}}}, "hydrogen's_vibrations_in_r²SCAN": {"moving_atoms_with_all_others_held": ["H251"], "harmonic_modes_per_cm": {"start": [912, 1052, 3390], "top": ["1062i", 1462, 1632], "end": [663, 966, 3476]}, "zero_point_energy_to_add_eV": {"barrier": {"H": -0.14, "D": -0.099}, "reverse_barrier": {"H": -0.125, "D": -0.088}, "reaction_energy": {"H": -0.016, "D": -0.011}}}, "rates": {"about": "Estimates as (kT/h) exp(−barrier/kT), with any zero-point term above, and with no entropy or tunnelling. They are for atoms that already lie as at that end, so the supply of a reactant isn't in them. A barrier under 0.15 eV has none, nor has a path with no top between its ends, or an end that is held or that lies over a dip. The isotope ratio is from the harmonic partition functions of the modes above. An error of 0.1 eV is a factor of 18 at 125 °C, and of 6 at 400 °C.", "forward at 125 °C": {"log10_per_second": {"HSE06": 10.8, "HISS": 9.9, "r²SCAN": 10.3}, "spread_in_decades": 0.9, "rate_over_that_with_D_for_every_moving_H": 3.6}, "forward at 400 °C": {"log10_per_second": {"HSE06": 11.9, "HISS": 11.4, "r²SCAN": 11.6}, "spread_in_decades": 0.5, "rate_over_that_with_D_for_every_moving_H": 2.3}, "reverse at 125 °C": {"log10_per_second": {"HSE06": -4.0, "HISS": -5.2, "r²SCAN": -4.7}, "spread_in_decades": 1.2, "rate_over_that_with_D_for_every_moving_H": 3.3}, "reverse at 400 °C": {"log10_per_second": {"HSE06": 3.2, "HISS": 2.4, "r²SCAN": 2.7}, "spread_in_decades": 0.8, "rate_over_that_with_D_for_every_moving_H": 2.3}}, "electrons_in_HSE06": {"gap of amorphous In₂O₃, eV": 2.04, "start": {"iao_charges": {"H251": 0.38, "O224": -0.72, "O237": -0.83}}, "top": {"iao_charges": {"H251": 0.35, "O224": -0.79, "O237": -0.84}}, "end": {"iao_charges": {"H251": 0.39, "O224": -0.83, "O237": -0.74}}}, "ends_in_HSE06": {"start": [{"atom": "H251", "bonds_angstrom": {"O224": 0.975}}, {"atom": "O224", "bonds_angstrom": {"H251": 0.975, "Hf145": 2.165, "Hf139": 2.225}, "bond_angles_degrees": [84.7, 87.4, 150.8]}, {"atom": "O237", "bonds_angstrom": {"In31": 2.064, "In3": 2.066, "Hf139": 2.179}, "bond_angles_degrees": [110.9, 113.0, 134.4]}], "end": [{"atom": "H251", "bonds_angstrom": {"O237": 0.97}}, {"atom": "O224", "bonds_angstrom": {"In31": 2.113, "Hf139": 2.144, "Hf145": 2.189, "Hf149": 2.546}, "bond_angles_degrees": [84.8, 95.9, 96.9, 105.9, 125.7, 134.8]}, {"atom": "O237", "bonds_angstrom": {"H251": 0.97, "In31": 2.145, "In3": 2.179, "Hf139": 2.389}, "bond_angles_degrees": [87.7, 96.9, 105.1, 111.7, 121.8, 128.6]}]}, "near_atoms_in_HSE06_angstrom": {"start": {"H251": [0.59, 0.19, 0.57], "O224": [0.48, -0.14, 1.48], "O237": [-0.72, -1.11, -0.46], "In31": [-1.64, 0.26, 0.78], "O191": [-0.29, 1.98, 0.62], "O107": [2.02, -1.28, -0.89], "Hf139": [0.89, -2.14, 0.59], "Hf145": [1.15, 1.8, 2.17], "In38": [-0.74, 3.11, -1.03], "In3": [-1.78, -1.48, -2.19], "O220": [-0.21, -2.64, -2.79], "O190": [-2.6, -1.2, 1.85], "In24": [3.43, 0.26, -0.82], "O243": [-0.49, -2.71, 2.28], "O197": [2.42, -1.6, 1.83], "O68": [3.09, 1.41, 1.11], "O173": [-0.17, 2.0, -2.68], "O185": [-3.6, -0.95, -0.64], "In12": [1.89, -2.05, -2.89], "O218": [-2.35, 0.28, 3.95], "O113": [0.09, -4.03, 0.12], "Hf149": [-1.69, -1.7, 3.58], "O207": [-0.2, 2.08, 3.57], "O204": [2.36, 0.72, 3.43], "O250": [2.66, -3.82, 0.5], "O203": [-3.08, -3.51, 0.73], "O95": [-0.54, -0.92, 5.11], "O126": [-2.31, 5.02, 0.28], "O219": [-0.89, -3.46, 5.3]}, "top, those over 0.1 Å from the start": {"H251": [0.0, 0.0, 0.0], "O224": [0.44, -0.18, 1.05], "O237": [-1.0, 0.21, -0.83], "In31": [-1.68, 0.53, 1.15], "O191": [-0.38, 2.25, 0.93], "Hf139": [1.07, -2.23, 0.7], "Hf145": [1.21, 1.67, 2.09], "In38": [-0.68, 2.77, -1.03], "In3": [-1.87, -1.27, -2.07], "O220": [-0.23, -2.51, -2.21], "O190": [-2.73, -1.21, 1.67], "O243": [-0.56, -2.68, 2.2], "O197": [2.16, -1.76, 2.21], "O173": [-0.14, 2.23, -2.91], "O185": [-3.71, -1.0, -0.77], "O218": [-2.0, 0.44, 3.46], "O113": [0.17, -4.1, 0.2], "Hf149": [-1.76, -1.63, 3.39], "O207": [0.02, 2.08, 3.64], "O204": [2.42, 0.63, 3.42], "O250": [2.74, -3.69, 0.54], "O203": [-2.97, -3.51, 0.57], "O95": [-0.77, -1.01, 5.1], "O219": [-0.75, -3.69, 5.51]}, "end, those over 0.1 Å from the start": {"H251": [0.03, -0.32, -0.98], "O224": [0.1, -0.3, 1.98], "O237": [-0.75, -0.74, -0.57], "In31": [-1.59, 0.48, 0.98], "O191": [-0.17, 1.99, 0.6], "O107": [1.82, -1.18, -0.81], "Hf139": [0.75, -1.97, 0.82], "Hf145": [1.15, 1.61, 2.17], "In38": [-0.78, 3.21, -0.97], "In3": [-1.95, -1.45, -2.25], "O220": [-0.29, -2.55, -2.66], "O190": [-2.58, -1.23, 1.64], "O243": [-0.49, -2.85, 2.33], "O185": [-3.63, -1.0, -0.78], "O218": [-2.26, 0.39, 3.75], "O113": [0.13, -3.93, 0.16], "Hf149": [-1.6, -1.56, 3.39], "O204": [2.44, 0.66, 3.44], "O250": [2.84, -3.95, 0.53], "O203": [-3.05, -3.61, 0.68], "O95": [-0.67, -0.99, 5.15], "O126": [-2.21, 4.87, 0.22], "O219": [-0.7, -3.73, 5.53]}}, "other_routes_in_r²SCAN": ["Its top lies 0.02 eV over the given one's."], "run_times": ["r²SCAN relaxation in our DFT code (250 atoms): 114 s on 16 vCPUs (AMD EPYC).", "r²SCAN single point with a search for lower states in our DFT code, 4 runs (250 to 251 atoms): 163 to 227 s each on 32 vCPUs (AMD EPYC, Intel Xeon).", "sketches of the reaction's routes from a model of springs: 5 s on 2 vCPUs (AMD EPYC).", "searches for saddles and their ends with a learned potential, and not DFT (251 atoms): 15 s on one shared H100.", "r²SCAN single point in our DFT code, 2 runs (251 atoms): 70 to 92 s each on 16 vCPUs (AMD EPYC, Intel Xeon).", "r²SCAN relaxation of a reaction's end in our DFT code, 4 runs (251 atoms): 138 to 159 s each on 16 vCPUs (AMD EPYC).", "r²SCAN elastic band in our DFT code, 2 runs (251 atoms): 500 to 719 s each on 32 vCPUs (AMD EPYC).", "HSE06 relaxation in our DFT code (250 atoms): 29 s on one H200.", "HSE06 single point with a search for lower states in our DFT code, 3 runs (250 to 251 atoms): 55 to 64 s each on one H200.", "HSE06 relaxation of a reaction's end in our DFT code, 2 runs (251 atoms): 27 to 28 s each on one H200.", "HSE06 elastic band in our DFT code (251 atoms): 152 s on one H200.", "HSE06 single point with a search for lower states in our DFT code (251 atoms): 59 s on one H100.", "HISS single point with a search for lower states in our DFT code, 3 runs (250 to 251 atoms): 82 to 87 s each on one H200.", "HISS single point with a search for lower states in our DFT code (251 atoms): 82 s on one H100.", "r²SCAN displacements of hydrogen in our DFT code, 3 runs (251 atoms): 213 to 279 s each on 16 vCPUs (AMD EPYC)."]}